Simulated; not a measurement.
{"formula": "Sc5Al2Te2", "space_group": "Cmce", "property": "vacancy", "of": {"defect": "Al vacancy", "charge": 0}, "method": {"name": "r²SCAN supercell, relaxed in a fixed cell", "program": "dft", "known_error": "In 25 pure metals the vacancy's energy was 0.3 eV from the measured one on average and up to 1.1 eV off; no alloy or metallic compound was checked, and of magnetic compounds only two oxides, whose O vacancies were 0.3 and 0.9 eV too high."}, "notes": ["It is in a ferromagnetic supercell of 54 atoms that repeats every 10.6 Å.", "In the compound the chemical potential of Al is at most its element's, and wherever it is lower, the vacancy costs less by as much.", "The values leave out spin–orbit coupling.", "The remaining notes are on the crystal's structure and ground state.", "r²SCAN can give a metal moments that are too large, or that the real one lacks, and can choose the wrong order."], "structure": {"cell": {"a": 14.62, "b": 7.487, "c": 7.497}, "sites": [["Sc", "4a", 0, 0, 0], ["Sc", "16g", 0.1276, 0.1666, 0.3321], ["Al", "8f", 0, 0.1279, 0.6255], ["Te", "8d", 0.2054, 0, 0]], "relaxed_in": "r²SCAN", "starting_structure": "a guess, made by putting other elements into another crystal's structure, and relaxing or resizing it with learned potentials"}, "values": {"formation_energy_with_its_atom_put_in_its_element_eV": 2.57, "the_same_with_no_atom_moved_eV": 2.63, "element_as": "fcc Al (space group Fm-3m)", "change_of_net_moment_muB": 4.0}, "ground_state": {"method": "r²SCAN", "program": "dft", "energy_above_hull_meV_per_atom": 0, "magnetic_order": "ferromagnetic"}, "notes_on_the_results": {"notes": ["Relaxing moves the nearest atoms: 1 Al by 0.09 Å outwards; 8 Sc by between 0.09 Å inwards and 0.03 Å outwards.", "A learned potential (PET-OMat) gave DFT its first guess, and found no other low minimum by pushing the atoms around this vacancy."]}, "run_times": {"this_property": ["The learned potential PET-OMat, relaxations of a supercell with a vacancy (53 atoms, 1 defect position): 23 s on 16 vCPUs (Intel Xeon).", "r²SCAN relaxation in a fixed cell, 2 runs (12 k-points, spin-polarised, 4 steps): 78 s (53 atoms) and 97 s (54 atoms) on 16 vCPUs (AMD EPYC).", "r²SCAN single point, 3 runs (spin-polarised): from 77 s (53 atoms, 12 k-points) to 6.0 min (53 atoms, 120 k-points) on 16 vCPUs (AMD EPYC), summing to 11 min.", "r²SCAN single point (18 atoms, 36 k-points, spin-polarised): 29 s on 4 vCPUs (AMD EPYC).", "Together these used 3.8 vCPU-hours.", "Its runs, timed or not, include those on the perfect crystal, but not any shared ones behind its element's energy."]}}